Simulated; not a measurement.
{"formula": "BaScTe2F", "space_group": "P4/mmm", "property": "refractive index and optical absorption", "method": {"name": "r²SCAN+rVV10 by independent particles, moved to HSE06's gap, without excitons, local fields, phonons or spin–orbit coupling", "program": "dft", "known_error": "In our tests on 54 crystals with direct gaps over 1.2 eV, it missed the refractive index measured below the gap by 3% on average, while Abbe numbers were about a quarter too high, and absorption near the edge was often only half the measured."}, "notes": ["If p, d or f levels of Te form a band edge, spin–orbit coupling mixes them, which can brighten a weak or forbidden transition, though not one that parity forbids, and can shrink the spread between polarisations."], "caution": "The crystal's structure or ground state is in some doubt; see the notes after the results.", "structure": {"cell": {"a": 5.786, "c": 4.179}, "sites": [["Ba", "1a", 0, 0, 0], ["Sc", "1d", 0.5, 0.5, 0.5], ["Te", "2e", 0, 0.5, 0.5], ["F", "1c", 0.5, 0.5, 0]], "relaxed_in": "r²SCAN+rVV10", "starting_structure": "a calculated one from the Alexandria database"}, "values": {"refractive_index_at_long_wavelengths": 2.74, "electronic_permittivity": 7.49, "refractive_index_at_589_nm": 3.23, "refractive_index_at_589_nm_by_polarisation": {"across c": 3.52, "along c": 2.58}, "birefringence_at_long_wavelengths": 0.602, "birefringence_at_589_nm": 0.939, "abbe_number": null, "onset_of_direct_absorption_at_1_per_μm_eV": 1.59, "onset_above_band_gap_eV": 0.71, "onset_of_direct_absorption_at_10_per_μm_eV": 2.05, "direct_absorption_at_589_nm_per_μm": 11, "efficiency_of_an_ideal_solar_cell_0.5_μm_thick_by_direct_absorption_percent": 14.0}, "ground_state": {"method": "r²SCAN+rVV10", "program": "dft", "energy_above_hull_meV_per_atom": 55, "magnetic_order": "none"}, "notes_on_the_results": {"notes": ["Every transition is moved up by 0.42 eV, which makes the least direct gap 0.88 eV, as in HSE06. That is also its band gap.", "The transition across r²SCAN+rVV10's least direct gap, at Γ, is forbidden or nearly so: its Kane energy 2|p|²/m is under 0.01 eV. The first transition at that point whose mean Kane energy is 1 eV or more lies 0.70 eV higher.", "Direct absorption that is under 1 per μm, but can still matter in a thick piece, begins at the least direct gap of 0.88 eV.", "Some polarisation reaches 1 per μm at 1.59 eV, and at 2.02 eV all of them do, a spread of 0.44 eV. By axis, it is first reached at 1.59 eV across c and 2.02 eV along c.", "Up to 8 eV, the mean ε₂, smoothed by 0.1 eV, has peaks of 6.8 at 3.1 eV and 9.8 at 5.5 eV.", "Light of 589 nm lies above the direct gap, so the index there is the real part of a complex one, which we haven't tested and which can change fast with the wavelength. The mean index doesn't rise from 656 nm to 486, where it is 3.25 and 3.10, so it has no Abbe number.", "Sunlight (AM1.5G) offers 52.1 mA/cm² above the band gap of 0.88 eV, of which a film 500 nm thick on a mirror, with no reflection at its front, absorbs 26.3. With only the radiative loss of a perfect absorber with that gap, a film's efficiency would be 14.0%.", "The onsets share the error of HSE06's gap. In our tests on 27 semiconductors to which it gave under 1 eV, HSE06 missed the measured gap by 0.2 eV on average.", "The remaining notes are on the crystal's structure and ground state.", "In r²SCAN+rVV10, a gap as narrow as this crystal's is often half the real one, or less."]}, "run_times": {"this_property": ["HSE06 single point with band energies (5 atoms, 175 k-points, bands at 2 k-points): 17 s on 16 vCPUs (AMD EPYC).", "r²SCAN+rVV10 single point with independent-particle optics (5 atoms, 216 k-points, 66 bands, k·p interpolation between the k-points): 34 s on 4 vCPUs (AMD EPYC).", "r²SCAN+rVV10 single point with independent-particle optics (5 atoms, 216 k-points, 1 k-point for the optics, 18 empty bands): 13 s on 4 vCPUs (AMD EPYC).", "Together these used 7.7 vCPU-minutes."]}}